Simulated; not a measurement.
{"formula": "BaTiO3", "space_group": "P4mm", "property": "Seebeck coefficient against doping and temperature", "of": {"carriers": "holes"}, "method": {"name": "Boltzmann equation at a constant relaxation time, on HSE06's bands with spin–orbit coupling, as our own script fitted them to its levels and r²SCAN's", "program": "The DFT code and BoltzTraP2 26.3.1", "known_error": "In our only tests with gaps over 1 eV in r²SCAN, on three oxides and TiCoSb, whose gaps reach 2.2 eV, it fell short of all 14 measured coefficients, typically by a third."}, "notes": ["BoltzTraP2 interpolated the bands from 208 k-points that symmetry leaves distinct, and misses further points near the edges by about 1 meV.", "Each mass is that of one parabolic band with as many holes and the same conductivity or Seebeck coefficient.", "While one sign of carrier conducts, the coefficient depends on how the relaxation time changes with energy, and not on its length. The second set of values has scattering in proportion to the density of states, which in doped crystals missed measurements by more, nearly always falling short, and sometimes had the wrong sign.", "Doping only moves the Fermi level in the static crystal's bands, which is crude at 10²¹ per cm³. Phonon drag and polarons are left out, and whether the crystal can be so doped or so heated isn't calculated.", "The remaining notes are on the crystal's structure and ground state.", "The gap in r²SCAN is typically 20 to 30% too narrow, by our tests."], "caution": "Some of these results are doubtful; see the notes after them.", "values": {"net_doping_per_cm3": [1e+18, 1e+19, 1e+20, 1e+21], "seebeck_coefficient_microvolt_per_K": {"300 K": [637, 439, 246, 74], "600 K": [711, 512, 315, 126], "900 K": [758, 559, 362, 173]}, "seebeck_coefficient_with_scattering_by_density_of_states_microvolt_per_K": {"300 K": [589, 392, 210, 69], "600 K": [686, 488, 292, 108], "900 K": [724, 526, 328, 133]}, "seebeck_coefficient_by_axis_microvolt_per_K": {"a": {"300 K": [638, 440, 246, 74], "600 K": [710, 512, 314, 124], "900 K": [753, 555, 357, 166]}, "c": {"300 K": [536, 338, 138, 108], "600 K": [855, 667, 499, 481], "900 K": [1081, 885, 688, 476]}}, "conductivity_over_relaxation_time_1e18_per_ohm_m_s": {"300 K": [0.019, 0.19, 1.9, 17], "600 K": [0.018, 0.18, 1.7, 17], "900 K": [0.017, 0.17, 1.6, 16]}, "conductivity_over_relaxation_time_by_axis_1e18_per_ohm_m_s": {"a": {"300 K": [0.028, 0.28, 2.8, 26], "600 K": [0.026, 0.26, 2.6, 25], "900 K": [0.024, 0.24, 2.4, 23]}, "c": {"300 K": [0.00029, 0.0029, 0.022, 0.044], "600 K": [0.00019, 0.0019, 0.019, 0.25], "900 K": [0.00068, 0.0069, 0.071, 1.1]}}, "fermi_level_below_the_valence_band_top_eV": {"300 K": [-0.13, -0.07, 0.0, 0.11], "600 K": [-0.31, -0.19, -0.06, 0.1], "900 K": [-0.51, -0.33, -0.14, 0.07]}, "conductivity_mass_in_electron_masses": {"300 K": [1.5, 1.5, 1.5, 1.6], "600 K": [1.6, 1.6, 1.6, 1.7], "900 K": [1.7, 1.7, 1.7, 1.8]}, "seebeck_mass_in_electron_masses": {"300 K": [3.0, 3.0, 3.0, 2.5], "600 K": [2.7, 2.7, 2.7, 2.4], "900 K": [2.6, 2.6, 2.6, 2.5]}, "highest_power_factor_over_relaxation_time_1e10_W_per_m_K2_s": {"300 K": 14, "600 K": 28, "900 K": 47}, "doping_at_that_power_factor_per_cm3": {"300 K": 3e+20, "600 K": 6e+20, "900 K": 1e+21}, "seebeck_coefficient_at_that_power_factor_microvolt_per_K": {"300 K": 158, "600 K": 165, "900 K": 173}, "gap_of_these_bands_eV": 3.31}, "structure": {"cell": {"a": 3.972, "c": 4.113}, "sites": [["Ba", "1a", 0, 0, 0], ["Ti", "1b", 0.5, 0.5, 0.4819], ["O", "1b", 0.5, 0.5, 0.0391], ["O", "2c", 0.5, 0, 0.5221]], "relaxed_in": "r²SCAN", "starting_structure": "a measured one from the Crystallography Open Database"}, "ground_state": {"method": "r²SCAN", "program": "dft", "energy_above_hull_meV_per_atom": 0, "magnetic_order": "none"}, "notes_on_the_results": {"notes": ["The bands are r²SCAN's, corrected by a fit to HSE06's own levels at 66 k-points. Near the edges the fit misses a point that is left out of it by about 1 meV, on average.", "The bands have a gap of 3.31 eV, against a gap of 2.23 eV in r²SCAN with spin–orbit coupling.", "Within 0.3 eV of their top, the valence bands have maxima at A (one valley). Valleys with a barrier of under 15 meV between them count as one.", "The values without an axis are for grains of all orientations side by side. It can conduct under 5% as well along c as it does at best, so the coefficient there is of little use.", "The highest power factor is sought among the dopings of 10¹⁷ to 10²¹ per cm³ that give the coefficient the carriers' own sign, and leave the Fermi level within 0.5 eV of the gap. At 900 K it is still rising at one of those limits."]}, "run_times": {"this_property": ["r²SCAN+SOC single point with band energies, 3 runs (5 atoms, 128 k-points): from 13 s (bands at 18 k-points) to 26 s (bands at 58 k-points) on 4 vCPUs, summing to 60 s.", "r²SCAN+SOC single point with band energies (5 atoms, 128 k-points, bands at 127 k-points): 12 s on 16 vCPUs (AMD EPYC).", "Gaussian-process model of a hybrid's correction to the bands, 3 runs: 1 to 2 s each on 4 vCPUs (AMD EPYC), summing to 5 s.", "HSE06+SOC single point with band energies, 2 runs (5 atoms, 5×5×5 k-mesh, light settings): 3.1 min (bands at 28 k-points) and 4.7 min (bands at 20 k-points) on 16 vCPUs (AMD EPYC).", "BoltzTraP2, band interpolation and Boltzmann transport (5 atoms, 12 bands, 208 irreducible k-points): 10 s on 4 vCPUs (AMD EPYC).", "BoltzTraP2, band interpolation and search for valleys (5 atoms, 12 bands, 208 irreducible k-points): 4 s on 4 vCPUs (AMD EPYC).", "Together these used 2.2 vCPU-hours."]}}